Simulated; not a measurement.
{"formula": "Ca2Au3As", "space_group": "Fmmm", "property": "optical response and colour of a metal", "method": {"name": "r²SCAN", "program": "dft", "known_error": "In our tests on 21 metals, its reflectance near 633 nm missed the measured one by 4 percentage points in the median, but by 19 to 28 in copper, TiN and AuAl₂, and in an earlier test by 38 in VN."}, "notes": ["The spectrum is that of independent particles, without local fields or spin–orbit coupling. The free electrons' damping isn't calculated, but taken as 0.1 eV. The transitions between bands are smeared by 0.1 eV, and their lifetimes, which would smooth peaks and dips, are left out.", "A reflectance is a flat surface's at normal incidence, and the colour is that of its mirror reflection in daylight. They and ε are means over polarisations. The film is free-standing and has that mean ε, and the sunlight is AM1.5G. The sphere is far smaller than the wavelength, and a value for a range is a mean over photon energy. The dip is the lowest clear local minimum from 390 to 750 nm, and its place is only rough.", "r²SCAN puts the filled d bands of Au too high, so any transitions from them begin too low, in a true metal by some tenths of an eV.", "The lowest plasmon is taken as the first energy at which ε₁ rises through zero with an ε₂ under 2, or under 5 if that zero is sharp. The strongest peak of energy loss can lie far higher. Over 8 eV ε₁ often grazes zero, so the plasmon can be many eV wide, and another zero could have counted. Its energy hasn't been tested against measurement."], "values": {"unscreened_plasma_energy_of_free_electrons_eV": 3.46, "least_unscreened_plasma_energy_over_polarisations_eV": 1.32, "polarisation_of_plasmon_and_onset": "along c", "lowest_plasmon_eV": 11.88, "interband_onset_eV": null, "reflectance_percent": {"450 nm": 44, "550 nm": 52, "633 nm": 53, "650 nm": 55}, "permittivity_at_633_nm": {"ε1": -0.99, "ε2": 14}, "dip_in_reflectance": {"wavelength_nm": 410, "reflectance_percent": 36}, "interband_ε2": {"0.5 eV": 25, "0.75 eV": 15, "1 eV": 22, "1.25 eV": 30, "1.5 eV": 20, "2 eV": 13, "3 eV": 7.9, "5 eV": 6.1}, "plasmonic_quality_−ε1/ε2_at_633_nm": 0.07, "colour_CIELAB": {"L*": 77, "a*": -4, "b*": 7, "C*": 8}, "sunlight_absorbed_by_an_opaque_piece_percent": 47, "daylight_through_a_10_nm_film_percent": 32, "width_of_hyperbolic_range_eV": 0.16, "absorption_of_a_small_sphere_in_water_um2_per_um3": {"400 to 700 nm": 22, "700 to 1350 nm": 3.8}, "mean_interband_ε2_from_800_to_2500_nm": 22}, "structure": {"cell": {"a": 7.517, "b": 9.129, "c": 15.791}, "sites": [["Ca", "8f", 0.25, 0.25, 0.25], ["Ca", "8g", 0.2371, 0, 0], ["Au", "8i", 0, 0, 0.1722], ["Au", "16m", 0, 0.2436, 0.4143], ["As", "8i", 0, 0, 0.3357]], "relaxed_in": "r²SCAN", "starting_structure": "a calculated one from the Alexandria database"}, "ground_state": {"method": "r²SCAN", "program": "dft", "energy_above_hull_meV_per_atom": 36, "magnetic_order": "none"}, "notes_on_the_results": {"notes": ["The free electrons' plasma energy is 3.46 eV (1.3 along a, 4.1 along b and 4.2 along c). The plasmon is given for light polarised along c, where the crystal conducts best. That polarisation's ε₁ first rises through zero at 0.80 eV, but with an ε₂ of 22 that is too damped to count as a plasmon. The lowest zero that is sharp, or has little loss, is the plasmon at 11.88 eV.", "Up to 8 eV, the mean ε₂ of the transitions between bands has a local peak of 30 at 1.2 eV. For light polarised along c, the ε₂ of the transitions between bands is already over 1 at 0.3 eV, the lowest energy that is looked at, so no onset is given. A clear window, in which it stays under 1 just above the plasmon, is looked for only where the plasmon lies under 5 eV.", "At 633 nm, by axis, ε is 8.2 + 15i along a, −5.8 + 14i along b and −5.3 + 13i along c. Depending on the polarisation, it reflects 44% along a, 58% along b and 56% along c, a contrast of 14 points.", "Between 0.5 and 5 eV, a small sphere of it in water absorbs with its most prominent peak at 2.80 eV, where its cross-section for each volume is 35 μm² per μm³ and ε is −2.0 + 7.0i for the polarisation that absorbs most. By 5 eV that cross-section has risen further, to 65. The sphere's plasmon needs ε₁ near −3.5 and a small ε₂.", "From 0.47 eV to 0.63 eV the crystal is hyperbolic: ε₁ is negative for one polarisation and positive for another, and in both larger in size than ε₂. The loss matters least at 0.56 eV, where ε is 7.8 + 4.4i along a, −26 + 42i along b and −39 + 33i along c. Its lower end is set by the positive ε₁, and just beyond it ε is 6.0 + 6.1i along a. Its upper end is set by the negative ε₁, and just beyond it ε is −23 + 23i along c."]}, "run_times": {"this_property": ["r²SCAN single point with independent-particle optics (12 atoms, 256 k-points, 191 bands, k·p interpolation between the k-points): 3.4 min on 4 vCPUs (AMD EPYC)."]}}